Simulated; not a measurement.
{"formula": "CsLiHgTe2", "space_group": "I-4m2", "property": "point defect", "of": {"defect": "Te vacancy"}, "method": {"name": "DD-RSH-CAM supercell at one k-point, with the atoms held where r²SCAN+rVV10 left them after a search in PBEsol, and corrected for its size", "program": "VASP 6.6.1, with our DFT code for the band gap and the permittivities, and pydefect 0.10.1 for the correction", "known_error": "Seven anion vacancies' levels were 0.2 eV from measured ones on average."}, "notes": ["Charges from +2 to −2 were calculated, in a supercell of 50 atoms whose images lie 10.7 Å apart. There, at one mean-value k-point, away from Γ, VASP relaxed 13 defect structures with PBEsol, and then, with r²SCAN+rVV10, the best at each charge that the defect held. A relaxation stops, often at its first step in the second functional, once it is predicted to gain under 4 meV more in the first or 8 meV in the second, and that gain is counted. One that runs out of steps may have up to 50 meV left. The size correction (after Kumagai and Oba) uses a static permittivity of 10.1 to 13.8 by axis.", "VASP then ran DD-RSH-CAM on six of the defect's structures and on the perfect cell, with the atoms held. Those are the states that were stable in r²SCAN or might become so, and the hybrid hasn't tested any other charge. The valence-band top is the perfect cell's highest level, moved by r²SCAN's step from its k-point to the true top, and the gap of 2.0 eV is DD-RSH-CAM's by our DFT code. These values leave out spin–orbit coupling, which narrows the ground state's gap by 0.22 eV. DD-RSH-CAM's share of exact exchange falls from 100% at short range to 15% at long range, which is the inverse of the crystal's electronic permittivity, and is half way between at 0.4 Å.", "Only the nearest neighbours are listed, so longer bonds may be left out.", "The remaining notes are on the crystal's structure and ground state.", "Without spin–orbit coupling, a narrow gap in r²SCAN+rVV10 of a compound of Sb, Te, Hg or Tl can be too wide as well as too narrow.", "With spin–orbit coupling a gap in r²SCAN+rVV10 is usually too narrow, so it needn't be nearer the real one than the gap without."], "caution": "Some of these results are doubtful; see the notes after them.", "structure": {"cell": {"a": 4.621, "c": 15.528}, "sites": [["Cs", "2a", 0, 0, 0], ["Li", "2c", 0, 0.5, 0.25], ["Hg", "2d", 0, 0.5, 0.75], ["Te", "4e", 0, 0, 0.3593]], "relaxed_in": "r²SCAN+rVV10", "starting_structure": "a guess, made by putting other elements into another crystal's structure, and relaxing or resizing it with learned potentials"}, "values": {"host_band_gap_eV": 1.95, "stable_charges": [2, 0, -2], "further_charges_may_be_stable": true, "transition_levels": [{"charges": "+2/0", "above_valence_band_eV": 0.9, "below_conduction_band_eV": 1.05}, {"charges": "0/-2", "above_valence_band_eV": 1.68, "below_conduction_band_eV": 0.27}]}, "ground_state": {"method": "r²SCAN+rVV10", "program": "our DFT code", "energy_above_hull_meV_per_atom": 0, "magnetic_order": "none"}, "notes_on_the_results": {"notes": ["As the Fermi level rises through the gap, the defect's charge goes from +2 to 0, then −2. (+2/0) lies 0.90 eV above the valence-band top and 1.05 eV below the conduction-band bottom. It takes more than one electron at once (negative U), and there the charge +1 lies 0.27 eV higher. (0/−2) lies 1.68 eV above the valence-band top and 0.27 eV below the conduction-band bottom. It takes more than one electron at once, but there the charge −1 lies 0.02 eV higher, so near that a negative U isn't shown.", "Counting from the valence-band top, the study from r²SCAN+rVV10's energies, in HSE06's gap of 1.5 eV, has (+2/0) at 0.56 eV; (0/−1) at 1.27 eV; (−1/−2) at 1.28 eV. That puts (+2/0) 0.94 eV, (0/−1) 0.24 eV and (−1/−2) 0.22 eV below HSE06's conduction-band bottom.", "At a charge of +2, its 2 nearest Li (at first 2.87 Å away) move about 0.45 Å outwards, and its 2 nearest Hg (at first 2.87 Å away) move about 0.65 Å outwards. At a charge of 0, its 2 nearest Li (at first 2.87 Å away) move about 0.25 Å outwards, and its 2 nearest Hg (at first 2.87 Å away) move about 0.75 Å inwards. At a charge of −2, one Hg atom nearby moves 1.1 Å towards the site, and then has 4 Li at 2.95 to 3.74 Å, 3 Te at 3.22 to 3.44 Å, 1 Hg at 3.34 Å and 2 Cs at 3.85 to 3.89 Å, while one other Hg atom moves 1.1 Å towards the site.", "That near the conduction-band bottom, and at so high a charge, (0/−2) may not lie in the gap at all, given the error of the correction for the cell's size.", "The remaining notes are on the crystal's structure and ground state.", "Learned potentials relaxed some other structures of this formula and put them higher, and DFT didn't calculate them, so one may still be lower."]}, "run_times": {"this_property": ["Our DFT code, r²SCAN DFPT permittivity and Born charges with their ground state (5 atoms, 147 k-points, 588-point k-mesh for the density and further k-points of its own for the field's response): 2.2 min on 4 vCPUs (Intel Xeon).", "Our DFT code, RPA@r²SCAN dielectric matrix at one q-point with its ground state (5 atoms, 9 k-points, 692 empty bands, 150 eV screening cutoff): 25 s on 16 vCPUs (Intel Xeon).", "Our DFT code, DD-RSH-CAM single point (5 atoms, 147 k-points): 71 s on 16 vCPUs (Intel Xeon).", "Our DFT code, r²SCAN single point, 2 runs (5 atoms): 5 s (75 k-points) and 7 s (243 k-points) on 4 vCPUs (Intel Xeon).", "Our DFT code, r²SCAN single point with band energies, 3 runs (5 atoms): from 9 s (75 k-points, bands at 3 k-points) to 16 s (75 k-points, bands at 54 k-points) on 4 vCPUs (Intel Xeon), summing to 36 s.", "Our DFT code, HSE06 single point (5 atoms, 147 k-points): 51 s on 16 vCPUs (Intel Xeon).", "Our DFT code, r²SCAN DFPT Γ-point phonons, permittivity and Born charges with their ground state (5 atoms, 147 k-points, 588-point k-mesh for the density and further k-points of its own for the field's response): 61 s on 16 vCPUs (Intel Xeon).", "pydefect, finite-size charge corrections, 22 runs: 2 to 3 s each on 4 vCPUs, summing to 48 s.", "Its runs, timed or not, include those on the perfect crystal, and the semilocal search for the defect's structures."]}}